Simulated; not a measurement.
{"formula": "Ag2PdSnF8", "space_group": "P-1", "property": "band gap", "method": {"name": "HSE06, without phonons or spin–orbit coupling, but for the values that name the coupling", "program": "dft", "known_error": "We have no test on such crystals, and in our tests on nine compounds of Pd, Pt or Ir without moments, none an oxide, fluoride or chloride, HSE06 missed the measured gap by 0.3 eV on average, either way."}, "notes": ["If this gap lies between the filled and the empty d levels of Pd, excitations within that shell can absorb light far below it.", "The change that spin–orbit coupling makes to the gap is from HSE06 made self-consistent with it."], "values": {"band_gap_eV": 2.97, "gap_type": "direct", "valence_top_at": "Γ", "conduction_bottom_at": "Γ", "least_direct_gap_eV": 2.97, "band_gap_with_spin_orbit_eV": 2.95, "least_direct_gap_with_spin_orbit_eV": 2.95}, "structure": {"cell": {"a": 4.857, "b": 5.251, "c": 7.202, "alpha": 84.71, "beta": 87.82, "gamma": 85.19}, "sites": [["Ag", "2i", 0.4342, 0.5109, 0.7518], ["Pd", "1a", 0, 0, 0], ["Sn", "1b", 0, 0, 0.5], ["F", "2i", 0.1357, 0.1256, 0.7376], ["F", "2i", 0.1197, 0.2972, 0.3445], ["F", "2i", 0.3076, 0.7352, 1.0121], ["F", "2i", 0.3519, 0.7965, 0.461]], "relaxed_in": "r²SCAN", "starting_structure": "a calculated one from the Alexandria database"}, "ground_state": {"method": "r²SCAN", "program": "dft", "energy_above_hull_meV_per_atom": 48, "band_gap_eV": 1.33, "band_gap_with_spin_orbit_eV": 1.31, "magnetic_order": "none"}, "run_times": {"this_property": ["HSE06 single point with band energies, 2 runs (12 atoms): 13 s (24 k-points, bands at 1 k-point) and 53 s (90 k-points, bands at 8 k-points) on 16 vCPUs (AMD EPYC).", "HSE06+SOC single point with band energies (12 atoms, 24 k-points, bands at 1 k-point): 1.7 min on 16 vCPUs (AMD EPYC).", "Together these used 45 vCPU-minutes."]}}